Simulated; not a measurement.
{"formula": "FeRuRh2Ir4", "space_group": "P4/mmm", "property": "relaxed structure and formation energy", "method": {"name": "r²SCAN", "program": "dft", "known_error": "On magnetic metals in our tests, it missed measured formation enthalpies by 0.08 eV per atom and volumes by 2% on average. Its competing phases and elements may have used any of our builds. Put on one zero, their energies agreed within 0.13 meV per atom in nine of ten, but about one magnetic run in fifty ended in another state."}, "notes": ["A learned potential took the relaxation's first steps, and DFT finished it. No distortion of lower symmetry was looked for, except any that an order of spins or orbitals brings, so the crystal may be unstable against one.", "The values with spin–orbit coupling rest on a further run, with no atom moved and the spins started along c. All the others leave it out.", "The hull is built from a list of measured and predicted phases of these elements, in the same method. Most of those were relaxed by a learned potential and then loosely by DFT, which in a few left the potential's cell as it was.", "In our tests the cohesive energies of 22 transition metals missed by 0.4 eV per atom on average, and a compound carries its elements' errors in proportion.", "The states at the Fermi level are averaged over about 0.1 eV.", "A label such as Rh1 counts that element's sites, in the structure's order.", "Our list of phases has no other structure of this formula, so none was compared.", "r²SCAN puts the magnetic metals Cr, Fe and Co too low in energy beside many of their compounds, so one that has been made can seem unstable, most of all where that element is among its competing phases. In our tests, the formation energies of CoSb, Co₂P, Zr₂Co, HfCo₂, FeGe, FeSi and Cr₃Si lay about 0.1 to 0.2 eV per atom above measured ones, but those of Pt's alloys with Cr or Fe (CrPt₃, FePt, FePt₃ and Fe₃Pt) lay about as far below.", "r²SCAN can give a metal moments that are too large, or that the real one lacks, and can choose the wrong order."], "structure": {"cell": {"a": 3.798, "c": 7.634}, "sites": [["Fe", "1a", 0, 0, 0], ["Ru", "1c", 0.5, 0.5, 0], ["Rh", "1b", 0, 0, 0.5], ["Rh", "1d", 0.5, 0.5, 0.5], ["Ir", "4i", 0, 0.5, 0.2472]], "relaxed_in": "r²SCAN", "before_relaxation": {"source": "a calculated one from the Alexandria database", "space_group": "P4/mmm", "cell": {"a": 3.828, "c": 7.656}, "sites": [["Fe", "1a", 0, 0, 0], ["Ru", "1c", 0.5, 0.5, 0], ["Rh", "1b", 0, 0, 0.5], ["Rh", "1d", 0.5, 0.5, 0.5], ["Ir", "4i", 0, 0.5, 0.2442]]}}, "values": {"formation_energy_eV_per_atom": -0.028, "energy_above_hull_meV_per_atom": 60, "cohesive_energy_eV_per_atom": 6.32, "band_gap_eV": 0.0, "states_at_fermi_level_per_eV_per_atom": 0.99, "unenhanced_sommerfeld_coefficient_mJ_per_K2_per_mol_of_atoms": 2.33, "density_g_per_cm3": 17.07, "volume_Å3_per_atom": 13.76, "magnetic_order": "antiferromagnetic", "kind_of_order_is_decided_in_this_method": true, "net_moment_μB_per_formula_unit": 0.0, "formation_energy_with_spin_orbit_eV_per_atom": -0.037, "band_gap_with_spin_orbit_eV": 0.0, "states_at_fermi_level_with_spin_orbit_per_eV_per_atom": 1.03, "dimensions_of_bonding": 3, "is_polar": false, "nearest_neighbours_Å": {"Fe–Ir": 2.68, "Ru–Ir": 2.68, "Rh–Rh": 2.69}, "neighbours": {"Fe": "8 Ir at 2.68 Å and 4 Ru at 2.69 Å [cuboctahedron]", "Ru": "8 Ir at 2.68 Å and 4 Fe at 2.69 Å [cuboctahedron]", "Rh1": "4 Rh at 2.69 Å and 8 Ir at 2.71 Å [cuboctahedron]", "Rh2": "4 Rh at 2.69 Å and 8 Ir at 2.71 Å [cuboctahedron]", "Ir": "2 Fe at 2.68 Å, 2 Ru at 2.68 Å, 4 Ir at 2.69 Å and 4 Rh at 2.71 Å [cuboctahedron]"}, "shortest_distances_of_other_pairs_Å": {"Fe–Fe": 3.8, "Ru–Ru": 3.8, "Fe–Rh": 3.82, "Ru–Rh": 3.82}, "lowest_mixture_of_other_formulas": [{"formula": "RuIr5", "space_group": "Cmmm", "share_of_atoms": 0.525, "formation_energy_eV_per_atom": -0.038, "structure_is_from": "Alexandria"}, {"formula": "FeRh", "space_group": "Pm-3m", "share_of_atoms": 0.2, "formation_energy_eV_per_atom": -0.235, "structure_is_from": "the Materials Project"}, {"formula": "FeRh6Ir", "space_group": "Fm-3m", "share_of_atoms": 0.2, "formation_energy_eV_per_atom": -0.083, "structure_is_by_analogy": true}, {"formula": "RuIr", "space_group": "Pmma", "share_of_atoms": 0.075, "formation_energy_eV_per_atom": -0.052, "structure_is_from": "our own calculations"}], "energy_above_that_mixture_meV_per_atom": 60}, "notes_on_the_results": {"notes": ["The formation energy is relative to ferromagnetic bcc Fe, hcp Ru, fcc Rh and fcc Ir."]}, "run_times": {"relaxation_and_ground_state": ["The learned potential PET-OMat, first guess at the structure, which DFT may not use (8 atoms): 8 s on 4 vCPUs (AMD EPYC).", "r²SCAN single point, 2 runs (8 atoms, spin-polarised): 24 s (72 k-points) and 29 s (294 k-points, light settings) on 4 vCPUs (AMD EPYC).", "r²SCAN single point, 2 runs (16 atoms, 400 k-points, spin-polarised): 2.8 to 3.1 min each on 16 vCPUs (AMD EPYC).", "r²SCAN relaxation, 2 runs (spin-polarised): 11 s (8 atoms, 384 k-points, 5 steps) and 31 s (16 atoms, 192 k-points, 6 steps) on 16 vCPUs (AMD EPYC).", "r²SCAN single point, 9 runs: from 8 s (8 atoms, 294 k-points, light settings) to 31 s (8 atoms, 810 k-points, spin-polarised) on 4 vCPUs (AMD EPYC), summing to 2.6 min.", "r²SCAN single point, 4 runs (16 atoms, spin-polarised): from 12 s (192 k-points, light settings) to 27 s (400 k-points) on 16 vCPUs (AMD EPYC), summing to 63 s.", "r²SCAN relaxation (16 atoms, 192 k-points, spin-polarised, 6 steps): 5.8 min on 16 vCPUs (AMD EPYC).", "r²SCAN single point with band energies (16 atoms, 400 k-points, bands at 166 k-points, spin-polarised): 54 s on 16 vCPUs (AMD EPYC).", "r²SCAN single point with density of states (16 atoms, 108 k-points, 864-point k-mesh for the density of states, spin-polarised): 35 s on 16 vCPUs (AMD EPYC).", "r²SCAN+SOC single point with density of states (16 atoms, 108 k-points, 864-point k-mesh for the density of states): 1.8 min on 16 vCPUs (AMD EPYC).", "Together these used 4.7 vCPU-hours."]}}